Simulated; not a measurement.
{"material": "Be on AlGaAs₂(110)", "family": "semiconductors under one contact", "design": {"semiconductor": "AlGaAs2", "face": "(110)", "contact": "Be"}, "name": "Be on AlGaAs₂(110)", "semiconductor": "AlGaAs2", "semiconductor_face": "(110)", "contact": "Be", "contact_structure": "hcp", "contact_space_group": "P6_3/mmc", "spin": "none, so any magnetic order is left out", "terminating_element": null, "segregated_element": null, "method": "Periodic cells of alternating semiconductor and contact, each with two interfaces and its own orientation of the contact, which takes the strain. The learned potential PET-MAD chose each cell's endings and arrangement. Our DFT code then relaxed all but the semiconductor's middle in r²SCAN (PAW, 480 eV). A barrier joins r²SCAN's Fermi level to the bulk's HSE06 band edges through the electrostatic potential in that middle, with spin–orbit coupling in the valence edge. It and the interface energy are means of the cell's two interfaces. The interface energy is against the bulk semiconductor and the strained contact, whose strain energy is the learned potential's, at the chemical potentials given, which are in the middle of any range that is left free, and against the pure element for any added atoms. That with no reservoir has each cell at the potentials that favour it least, of those that the two crystals allow with the difference between the two mixed elements held as given. A relaxation has settled once its forces are under 0.12 eV/Å and the next step promises under 0.03 eV, or once they are under 0.35 eV/Å and two steps have gained under 0.03 eV.", "check_against_measurements": {"summary": "The calculated electron barriers were compared with 84 published values, for cleanly laid metals and a few silicides on 16 semiconductors, and their difference between two semiconductors under one contact was 0.42 eV off (root mean square), or 0.38 eV without two partly finished cases. Diamond, SiC, GaN and ZnO were then set aside, as their barriers had been 0.6 to 1.2 eV off in separate checks of changing the contact, and on the other eleven it was 0.30 eV off, against 0.58 eV for predicting none, with barriers that were 0.16 eV too low on average, and nearly 0.4 eV on ZnS, ZnTe and CdTe. The difference between two contacts on one III–V crystal was worse than predicting none, and so was that between two nitrides or other such compounds on Si or Ge. On Ge, counting a later comparison, six of the seven contacts that were calculated under 0.35 eV measure 0.49 to 0.60. The ordered alloys, InAs, GaSb, AlSb, AlP, BP, BAs, BeTe, CdSe, the polar faces of CdS, compound contacts on any of these but Si and Ge, hole barriers, interface energies and the effect of changing the face are unchecked.", "properties": {"electron barrier": {"bar": "missed, with an error in a change of 0.42 eV, against a bar of 0.40 and 1.50 for predicting no change, once two partly finished cases are counted", "least_change_taken_as_resolved": "0.45 eV"}}, "failed": {"a barrier's change between two contacts on one III–V crystal": "an error in a change of 0.22 eV, against a bar of 0.40 and 0.17 for predicting no change", "a barrier's change between two nitrides or other such compounds on Si or Ge": "an error in a change of 0.36 eV, against a bar of 0.40 and 0.26 for predicting no change"}}, "notes": ["arsenic's chemical potential is against its layers as r²SCAN relaxed them, which lie much further apart than in grey arsenic", "every interface is clean and at 0 K; the search lets the outer 3 to 4 Å of each crystal mix, which for a reactive metal can take up most or all of the contact, as that may be only 11 Å thick", "the search is short and can miss the lowest arrangement, and the barriers have no image lowering or band bending", "the k-mesh is shifted to leave out the zone's centre, so states at a band's very edge aren't sampled; a negative barrier means that the Fermi level lies in the band, and its size is rough", "VASP supplied the band edges' small steps from the k-mesh to the true extrema, and the spin–orbit shift", "the two mixed elements' chemical potentials differ as the energies of formation of AlAs and GaAs do, or as nearly as the contact allows", "AlGaAs₂ is an ordered crystal, which stands for the alloy with equal parts", "a parent compound's calculated gap is 0.2 to 0.4 eV too narrow, so this crystal's is probably narrower than the real alloy's"], "electron_barrier_eV": 0.64, "hole_barrier_eV": 1.1, "hse06_band_gap_eV": 1.74, "interface_energy_J_per_m2": 1.73, "interface_energy_with_no_reservoir_J_per_m2": 1.75, "values_are": "means over the cells", "cells_without_a_result": 0, "barrier_standard_error_eV": 0.08, "barrier_standard_error_is": "from these cells' scatter", "chemical_potentials_against_the_elements_eV": {"Al": -0.79, "Ga": -0.45, "As": -0.45, "Be": 0.0}, "cells": [{"contact_face": "(0001)", "contact_strains_percent": [2.4, 0.1], "area_angstrom2": 91.0, "formula": "Al28As52Be160Ga24", "electron_barrier_eV": 0.58, "hole_barrier_eV": 1.16, "interface_energy_J_per_m2": 1.67, "k_mesh": [4, 2, 1], "largest_force_eV_per_angstrom": 0.049, "relaxation_settled": true, "thickest_mixed_layer_angstrom": 0.0, "contact_atoms": 160, "contact_atoms_over_3.6_angstrom_from_the_semiconductors": 120, "structure_from_the_learned_potential": {"lattice_angstrom": [[8.029, 0.0, 0.0], [0.0, 11.333, 0.0], [3.262, 1.107, 40.792]], "species": ["Be", "Be", "Be", "Be", "Be", "Be", "Be", "Be", "Be", "Be", "Be", "Be", "Be", "Be", "Be", "Be", "Be", "Be", "Be", "Be", "Be", "Be", "Be", "Be", "Be", "Be", "Be", "Be", "Be", "Be", "Be", "Be", "Be", "Be", "Be", "Be", "Be", "Be", "Be", "Be", "Al", "Al", "Al", "Al", "As", "As", "As", "As", "As", "As", "As", "As", "Ga", "Ga", "Ga", "Ga", "Al", "Al", "Al", "Al", "As", "As", "As", "As", "Ga", "As", "Ga", "As", "Ga", "As", "Ga", "As", "Al", "Al", "Al", "Al", "As", "As", "As", "As", "Ga", "As", "Ga", "As", "Ga", "As", "Ga", "As", "Al", "Al", "Al", "Al", "As", "As", "As", "As", "Ga", "As", "Ga", "As", "Ga", "As", "Ga", "As", "Al", "Al", "Al", "Al", "As", "As", "As", "As", "Ga", "As", "Ga", "As", "Ga", "As", "Ga", "As", "As", "As", "As", "As", "Al", "Al", "Al", "Al", "Ga", "Ga", "Ga", "Ga", "As", "As", "As", "As", "As", "As", "As", "As", "Al", "Al", "Al", "Al", "Be", "Be", "Be", "Be", "Be", "Be", "Be", "Be", "Be", "Be", "Be", "Be", "Be", "Be", "Be", "Be", "Be", "Be", "Be", "Be", "Be", "Be", "Be", "Be", "Be", "Be", "Be", "Be", "Be", "Be", "Be", "Be", "Be", "Be", "Be", "Be", "Be", "Be", "Be", "Be", "Be", "Be", "Be", "Be", "Be", "Be", "Be", "Be", "Be", "Be", "Be", "Be", "Be", "Be", "Be", "Be", "Be", "Be", "Be", "Be", "Be", "Be", "Be", "Be", "Be", "Be", "Be", "Be", "Be", "Be", "Be", "Be", "Be", "Be", "Be", "Be", "Be", "Be", "Be", "Be", "Be", "Be", "Be", "Be", "Be", "Be", "Be", "Be", "Be", "Be", "Be", "Be", "Be", "Be", "Be", "Be", "Be", "Be", "Be", "Be", "Be", "Be", "Be", "Be", "Be", "Be", "Be", "Be", "Be", "Be", "Be", "Be", "Be", "Be", "Be", "Be", "Be", "Be", "Be", "Be"], "cartesian_positions_angstrom": [[1.726, 1.717, -15.991], [5.741, 1.717, -15.991], [5.712, 8.512, -15.967], [1.698, 8.512, -15.967], [3.707, 7.386, -15.956], [7.722, 7.386, -15.956], [5.726, 6.272, -15.93], [1.712, 6.272, -15.93], [3.716, 2.86, -15.932], [7.73, 2.86, -15.932], [7.734, 9.664, -15.918], [3.72, 9.664, -15.917], [5.72, 4.002, -15.915], [1.705, 4.002, -15.915], [7.759, 0.59, -15.905], [3.744, 0.59, -15.905], [3.718, 5.14, -15.906], [7.733, 5.14, -15.906], [5.738, 10.8, -15.889], [1.723, 10.8, -15.889], [5.053, 2.806, -14.23], [1.038, 2.806, -14.23], [3.024, 8.476, -14.216], [7.039, 8.476, -14.216], [2.997, 1.723, -14.189], [7.012, 1.723, -14.189], [5.047, 7.377, -14.184], [1.033, 7.377, -14.184], [5.072, 0.647, -14.106], [1.057, 0.647, -14.106], [1.048, 9.677, -14.108], [5.062, 9.677, -14.108], [3.034, 3.994, -14.105], [7.048, 3.994, -14.105], [7.026, 6.296, -14.096], [3.012, 6.296, -14.096], [5.018, 5.128, -14.044], [1.003, 5.128, -14.044], [7.09, 10.818, -14.033], [3.075, 10.818, -14.033], [6.096, 2.728, -12.06], [2.081, 2.728, -12.06], [1.929, 8.368, -12.061], [5.944, 8.368, -12.061], [3.922, 9.883, -12.032], [7.936, 9.883, -12.032], [0.093, 4.248, -12.015], [4.107, 4.248, -12.015], [6.079, 1.397, -10.033], [2.065, 1.397, -10.033], [5.974, 7.069, -10.018], [1.96, 7.069, -10.018], [0.052, 11.345, -10.024], [4.067, 11.346, -10.024], [7.984, 5.686, -10.012], [3.97, 5.686, -10.012], [6.018, 2.831, -8.022], [2.003, 2.831, -8.022], [6.03, 8.505, -8.015], [2.015, 8.505, -8.015], [0.012, 9.904, -8.041], [4.027, 9.904, -8.041], [8.02, 4.233, -8.04], [4.006, 4.233, -8.04], [8.029, 0.0, -6.022], [6.022, 7.089, -6.022], [8.029, 5.667, -6.022], [6.022, 1.422, -6.022], [4.015, 0.0, -6.022], [2.007, 7.089, -6.022], [4.015, 5.667, -6.022], [2.007, 1.422, -6.022], [6.022, 8.5, -4.015], [6.022, 2.833, -4.015], [2.007, 8.5, -4.015], [2.007, 2.833, -4.015], [8.029, 9.911, -4.015], [8.029, 4.245, -4.015], [4.015, 9.911, -4.015], [4.015, 4.245, -4.015], [8.029, 0.0, -2.007], [6.022, 7.089, -2.007], [8.029, 5.667, -2.007], [6.022, 1.422, -2.007], [4.015, 0.0, -2.007], [2.007, 7.089, -2.007], [4.015, 5.667, -2.007], [2.007, 1.422, -2.007], [6.022, 8.5, 0.0], [6.022, 2.833, 0.0], [2.007, 8.5, 0.0], [2.007, 2.833, 0.0], [8.029, 9.911, 0.0], [8.029, 4.245, 0.0], [4.015, 9.911, 0.0], [4.015, 4.245, 0.0], [8.029, 0.0, 2.007], [6.022, 7.089, 2.007], [8.029, 5.667, 2.007], [6.022, 1.422, 2.007], [4.015, 0.0, 2.007], [2.007, 7.089, 2.007], [4.015, 5.667, 2.007], [2.007, 1.422, 2.007], [6.022, 8.5, 4.015], [6.022, 2.833, 4.015], [2.007, 8.5, 4.015], [2.007, 2.833, 4.015], [8.029, 9.911, 4.015], [8.029, 4.245, 4.015], [4.015, 9.911, 4.015], [4.015, 4.245, 4.015], [8.029, 0.0, 6.022], [6.022, 7.089, 6.022], [8.029, 5.667, 6.022], [6.022, 1.422, 6.022], [4.015, 0.0, 6.022], [2.007, 7.089, 6.022], [4.015, 5.667, 6.022], [2.007, 1.422, 6.022], [4.021, 9.894, 8.037], [0.007, 9.894, 8.037], [4.0, 4.235, 8.04], [8.015, 4.236, 8.041], [1.997, 2.836, 8.015], [6.012, 2.836, 8.015], [6.023, 8.492, 8.025], [2.009, 8.492, 8.025], [0.048, 11.345, 10.008], [4.063, 11.345, 10.008], [3.961, 5.669, 10.027], [7.976, 5.669, 10.027], [6.073, 1.393, 10.014], [2.058, 1.393, 10.014], [5.965, 7.054, 10.036], [1.95, 7.054, 10.036], [7.932, 9.913, 12.015], [3.918, 9.913, 12.015], [0.085, 4.199, 12.033], [4.1, 4.199, 12.033], [5.944, 8.39, 12.061], [1.929, 8.39, 12.061], [6.091, 2.685, 12.06], [2.076, 2.685, 12.06], [0.927, 5.133, 14.033], [4.942, 5.133, 14.033], [7.013, 10.774, 14.049], [2.999, 10.774, 14.049], [0.968, 9.636, 14.106], [4.983, 9.636, 14.106], [5.006, 0.608, 14.094], [0.991, 0.608, 14.094], [6.968, 3.985, 14.11], [2.953, 3.985, 14.11], [6.956, 6.29, 14.106], [2.941, 6.29, 14.106], [6.979, 1.69, 14.183], [2.965, 1.69, 14.183], [1.005, 7.369, 14.189], [5.02, 7.369, 14.189], [0.976, 2.789, 14.215], [4.991, 2.789, 14.215], [6.976, 8.448, 14.232], [2.962, 8.448, 14.232], [6.29, 5.11, 15.891], [2.275, 5.11, 15.891], [0.282, 10.783, 15.908], [4.297, 10.783, 15.908], [0.255, 6.233, 15.906], [4.27, 6.233, 15.906], [6.308, 9.645, 15.917], [2.293, 9.645, 15.917], [0.279, 3.974, 15.919], [4.294, 3.974, 15.919], [0.283, 8.505, 15.932], [4.298, 8.505, 15.932], [6.302, 0.581, 15.931], [2.288, 0.581, 15.931], [0.29, 1.697, 15.955], [4.305, 1.697, 15.955], [6.316, 2.822, 15.967], [2.301, 2.822, 15.967], [6.289, 7.361, 15.993], [2.274, 7.361, 15.993], [6.992, 10.774, 17.709], [2.977, 10.774, 17.709], [0.971, 0.57, 17.724], [6.99, 1.703, 17.741], [4.986, 0.57, 17.724], [2.975, 1.703, 17.741], [0.966, 2.839, 17.726], [6.989, 3.971, 17.713], [4.981, 2.839, 17.726], [2.974, 3.971, 17.713], [0.963, 5.106, 17.706], [6.983, 6.233, 17.725], [4.978, 5.106, 17.706], [2.968, 6.233, 17.725], [0.956, 7.366, 17.737], [6.981, 8.502, 17.728], [4.97, 7.366, 17.737], [2.966, 8.502, 17.728], [0.962, 9.638, 17.706], [4.977, 9.638, 17.706], [6.303, 0.568, 19.509], [2.289, 0.568, 19.509], [0.282, 1.702, 19.509], [6.304, 2.837, 19.508], [4.297, 1.702, 19.509], [2.289, 2.837, 19.508], [0.277, 3.969, 19.501], [6.296, 5.102, 19.5], [4.292, 3.969, 19.501], [2.281, 5.102, 19.5], [0.276, 6.234, 19.506], [6.299, 7.368, 19.516], [4.29, 6.234, 19.506], [2.284, 7.368, 19.516], [0.276, 8.504, 19.5], [6.298, 9.637, 19.497], [4.291, 8.504, 19.5], [2.284, 9.637, 19.497], [0.278, 10.77, 19.503], [4.293, 10.77, 19.503], [6.986, 10.768, 21.289], [2.972, 10.768, 21.289], [0.966, 0.568, 21.296], [6.986, 1.701, 21.293], [4.981, 0.568, 21.296], [2.972, 1.701, 21.293], [0.962, 2.835, 21.278], [6.986, 3.97, 21.289], [4.977, 2.835, 21.278], [2.971, 3.97, 21.289], [0.963, 5.103, 21.293], [6.982, 6.236, 21.292], [4.978, 5.103, 21.293], [2.968, 6.236, 21.292], [0.956, 7.368, 21.288], [6.98, 8.502, 21.284], [4.971, 7.368, 21.288], [2.965, 8.502, 21.284], [0.96, 9.636, 21.28], [4.975, 9.636, 21.28], [6.298, 0.571, 23.089], [2.284, 0.571, 23.089], [0.279, 1.698, 23.069], [6.305, 2.831, 23.056], [4.294, 1.698, 23.069], [2.291, 2.831, 23.056], [0.28, 3.967, 23.065], [6.299, 5.102, 23.085], [4.295, 3.967, 23.065], [2.284, 5.102, 23.085], [0.269, 6.239, 23.085], [6.289, 7.368, 23.071], [4.284, 6.239, 23.085], [2.275, 7.368, 23.071], [0.271, 8.501, 23.051], [6.294, 9.638, 23.064], [4.286, 8.501, 23.051], [2.28, 9.638, 23.064], [0.272, 10.77, 23.08], [4.287, 10.77, 23.08]]}, "structure_relaxed_in_r2scan": {"lattice_angstrom": [[8.029, 0.0, 0.0], [0.0, 11.333, 0.0], [3.27, 1.096, 40.806]], "species": ["Be", "Be", "Be", "Be", "Be", "Be", "Be", "Be", "Be", "Be", "Be", "Be", "Be", "Be", "Be", "Be", "Be", "Be", "Be", "Be", "Be", "Be", "Be", "Be", "Be", "Be", "Be", "Be", "Be", "Be", "Be", "Be", "Be", "Be", "Be", "Be", "Be", "Be", "Be", "Be", "Al", "Al", "Al", "Al", "As", "As", "As", "As", "As", "As", "As", "As", "Ga", "Ga", "Ga", "Ga", "Al", "Al", "Al", "Al", "As", "As", "As", "As", "Ga", "As", "Ga", "As", "Ga", "As", "Ga", "As", "Al", "Al", "Al", "Al", "As", "As", "As", "As", "Ga", "As", "Ga", "As", "Ga", "As", "Ga", "As", "Al", "Al", "Al", "Al", "As", "As", "As", "As", "Ga", "As", "Ga", "As", "Ga", "As", "Ga", "As", "Al", "Al", "Al", "Al", "As", "As", "As", "As", "Ga", "As", "Ga", "As", "Ga", "As", "Ga", "As", "As", "As", "As", "As", "Al", "Al", "Al", "Al", "Ga", "Ga", "Ga", "Ga", "As", "As", "As", "As", "As", "As", "As", "As", "Al", "Al", "Al", "Al", "Be", "Be", "Be", "Be", "Be", "Be", "Be", "Be", "Be", "Be", "Be", "Be", "Be", "Be", "Be", "Be", "Be", "Be", "Be", "Be", "Be", "Be", "Be", "Be", "Be", "Be", "Be", "Be", "Be", "Be", "Be", "Be", "Be", "Be", "Be", "Be", "Be", "Be", "Be", "Be", "Be", "Be", "Be", "Be", "Be", "Be", "Be", "Be", "Be", "Be", "Be", "Be", "Be", "Be", "Be", "Be", "Be", "Be", "Be", "Be", "Be", "Be", "Be", "Be", "Be", "Be", "Be", "Be", "Be", "Be", "Be", "Be", "Be", "Be", "Be", "Be", "Be", "Be", "Be", "Be", "Be", "Be", "Be", "Be", "Be", "Be", "Be", "Be", "Be", "Be", "Be", "Be", "Be", "Be", "Be", "Be", "Be", "Be", "Be", "Be", "Be", "Be", "Be", "Be", "Be", "Be", "Be", "Be", "Be", "Be", "Be", "Be", "Be", "Be", "Be", "Be", "Be", "Be", "Be", "Be"], "cartesian_positions_angstrom": [[1.728, 1.73, -15.981], [5.742, 1.73, -15.981], [5.706, 8.525, -15.974], [1.691, 8.525, -15.974], [3.701, 7.403, -15.969], [7.716, 7.403, -15.969], [5.731, 6.287, -15.937], [1.717, 6.287, -15.937], [3.719, 2.87, -15.942], [7.734, 2.87, -15.942], [7.727, 9.671, -15.914], [3.713, 9.671, -15.914], [5.719, 4.018, -15.924], [1.705, 4.018, -15.924], [7.751, 0.604, -15.913], [3.737, 0.604, -15.913], [3.726, 5.15, -15.894], [7.74, 5.15, -15.894], [5.727, 10.805, -15.888], [1.712, 10.805, -15.888], [5.052, 2.836, -14.234], [1.038, 2.836, -14.234], [3.01, 8.497, -14.232], [7.025, 8.497, -14.232], [3.002, 1.738, -14.18], [7.016, 1.738, -14.18], [5.044, 7.384, -14.182], [1.029, 7.384, -14.182], [5.067, 0.662, -14.114], [1.053, 0.662, -14.114], [1.025, 9.678, -14.121], [5.04, 9.678, -14.121], [3.036, 4.002, -14.121], [7.05, 4.001, -14.121], [7.021, 6.31, -14.113], [3.006, 6.31, -14.113], [5.028, 5.138, -14.039], [1.013, 5.138, -14.039], [7.078, 10.827, -14.028], [3.064, 10.827, -14.028], [6.119, 2.715, -12.067], [2.105, 2.715, -12.067], [1.917, 8.367, -12.078], [5.932, 8.367, -12.078], [3.919, 9.843, -11.976], [7.934, 9.843, -11.976], [0.099, 4.172, -11.953], [4.114, 4.172, -11.953], [6.072, 1.391, -10.023], [2.057, 1.391, -10.023], [5.979, 7.068, -10.018], [1.964, 7.068, -10.018], [0.043, 11.343, -10.017], [4.058, 11.343, -10.017], [7.994, 5.685, -10.014], [3.98, 5.685, -10.014], [6.026, 2.833, -8.037], [2.011, 2.833, -8.037], [6.023, 8.505, -8.031], [2.008, 8.505, -8.031], [0.005, 9.906, -8.024], [4.02, 9.906, -8.024], [8.029, 4.24, -8.027], [4.014, 4.241, -8.027], [8.029, 0.0, -6.022], [6.022, 7.089, -6.022], [8.029, 5.667, -6.022], [6.022, 1.422, -6.022], [4.015, 0.0, -6.022], [2.007, 7.089, -6.022], [4.015, 5.667, -6.022], [2.007, 1.422, -6.022], [6.022, 8.5, -4.015], [6.022, 2.833, -4.015], [2.007, 8.5, -4.015], [2.007, 2.833, -4.015], [8.029, 9.911, -4.015], [8.029, 4.245, -4.015], [4.015, 9.911, -4.015], [4.015, 4.245, -4.015], [8.029, 0.0, -2.007], [6.022, 7.089, -2.007], [8.029, 5.667, -2.007], [6.022, 1.422, -2.007], [4.015, 0.0, -2.007], [2.007, 7.089, -2.007], [4.015, 5.667, -2.007], [2.007, 1.422, -2.007], [6.022, 8.5, 0.0], [6.022, 2.833, 0.0], [2.007, 8.5, 0.0], [2.007, 2.833, 0.0], [8.029, 9.911, 0.0], [8.029, 4.245, 0.0], [4.015, 9.911, 0.0], [4.015, 4.245, 0.0], [8.029, 0.0, 2.007], [6.022, 7.089, 2.007], [8.029, 5.667, 2.007], [6.022, 1.422, 2.007], [4.015, 0.0, 2.007], [2.007, 7.089, 2.007], [4.015, 5.667, 2.007], [2.007, 1.422, 2.007], [6.022, 8.5, 4.015], [6.022, 2.833, 4.015], [2.007, 8.5, 4.015], [2.007, 2.833, 4.015], [8.029, 9.911, 4.015], [8.029, 4.245, 4.015], [4.015, 9.911, 4.015], [4.015, 4.245, 4.015], [8.029, 0.0, 6.022], [6.022, 7.089, 6.022], [8.029, 5.667, 6.022], [6.022, 1.422, 6.022], [4.015, 0.0, 6.022], [2.007, 7.089, 6.022], [4.015, 5.667, 6.022], [2.007, 1.422, 6.022], [4.012, 9.906, 8.024], [-0.003, 9.906, 8.024], [4.006, 4.244, 8.024], [8.02, 4.244, 8.024], [2.002, 2.844, 8.028], [6.017, 2.844, 8.028], [6.015, 8.499, 8.038], [2.0, 8.499, 8.038], [0.033, 11.357, 10.005], [4.048, 11.357, 10.005], [3.96, 5.679, 10.02], [7.975, 5.679, 10.02], [6.06, 1.405, 10.009], [2.045, 1.405, 10.009], [5.96, 7.063, 10.03], [1.945, 7.063, 10.03], [7.919, 9.858, 11.946], [3.905, 9.858, 11.946], [0.079, 4.171, 11.974], [4.094, 4.171, 11.974], [5.914, 8.402, 12.067], [1.9, 8.402, 12.067], [6.097, 2.699, 12.07], [2.083, 2.699, 12.07], [0.933, 5.128, 14.03], [4.948, 5.128, 14.03], [6.994, 10.771, 14.038], [2.979, 10.771, 14.038], [0.961, 9.63, 14.12], [4.976, 9.63, 14.12], [5.0, 0.61, 14.11], [0.986, 0.61, 14.11], [6.982, 3.984, 14.124], [2.967, 3.984, 14.124], [6.956, 6.295, 14.114], [2.942, 6.295, 14.114], [6.973, 1.689, 14.174], [2.958, 1.689, 14.174], [0.992, 7.377, 14.174], [5.007, 7.377, 14.174], [0.986, 2.804, 14.223], [5.0, 2.804, 14.223], [6.969, 8.468, 14.236], [2.954, 8.468, 14.236], [6.298, 5.105, 15.889], [2.283, 5.105, 15.889], [0.267, 10.782, 15.89], [4.282, 10.782, 15.89], [0.253, 6.24, 15.91], [4.268, 6.24, 15.91], [6.301, 9.651, 15.926], [2.286, 9.651, 15.926], [0.282, 3.97, 15.911], [4.296, 3.97, 15.911], [0.277, 8.504, 15.938], [4.292, 8.504, 15.938], [6.294, 0.586, 15.934], [2.28, 0.586, 15.934], [0.291, 1.704, 15.962], [4.306, 1.704, 15.962], [6.313, 2.825, 15.968], [2.298, 2.825, 15.968], [6.28, 7.365, 15.978], [2.265, 7.365, 15.978], [6.985, 10.774, 17.7], [2.97, 10.774, 17.7], [0.968, 0.577, 17.721], [6.986, 1.705, 17.737], [4.983, 0.577, 17.721], [2.972, 1.705, 17.737], [0.967, 2.834, 17.724], [6.988, 3.976, 17.706], [4.982, 2.834, 17.724], [2.973, 3.976, 17.706], [0.962, 5.108, 17.692], [6.98, 6.236, 17.719], [4.977, 5.108, 17.692], [2.965, 6.236, 17.719], [0.954, 7.374, 17.733], [6.978, 8.504, 17.722], [4.968, 7.374, 17.733], [2.964, 8.504, 17.722], [0.958, 9.637, 17.703], [4.973, 9.637, 17.703], [6.302, 0.574, 19.514], [2.287, 0.574, 19.514], [0.282, 1.706, 19.516], [6.3, 2.836, 19.507], [4.297, 1.706, 19.516], [2.286, 2.836, 19.507], [0.279, 3.971, 19.497], [6.3, 5.103, 19.502], [4.293, 3.971, 19.497], [2.285, 5.103, 19.502], [0.274, 6.237, 19.507], [6.297, 7.372, 19.516], [4.288, 6.237, 19.507], [2.282, 7.372, 19.516], [0.278, 8.504, 19.502], [6.297, 9.634, 19.5], [4.293, 8.504, 19.502], [2.282, 9.634, 19.5], [0.276, 10.77, 19.498], [4.29, 10.77, 19.498], [6.985, 10.771, 21.299], [2.97, 10.771, 21.299], [0.964, 0.572, 21.305], [6.985, 1.704, 21.304], [4.979, 0.572, 21.305], [2.97, 1.704, 21.304], [0.965, 2.838, 21.288], [6.986, 3.971, 21.29], [4.98, 2.838, 21.288], [2.971, 3.971, 21.29], [0.96, 5.103, 21.294], [6.984, 6.237, 21.306], [4.975, 5.103, 21.294], [2.969, 6.237, 21.306], [0.962, 7.374, 21.299], [6.979, 8.504, 21.286], [4.977, 7.374, 21.299], [2.964, 8.504, 21.286], [0.959, 9.634, 21.285], [4.974, 9.634, 21.285], [6.299, 0.574, 23.111], [2.284, 0.574, 23.111], [0.282, 1.701, 23.09], [6.308, 2.835, 23.071], [4.297, 1.701, 23.09], [2.294, 2.835, 23.071], [0.281, 3.967, 23.075], [6.305, 5.101, 23.097], [4.296, 3.967, 23.075], [2.29, 5.101, 23.097], [0.276, 6.238, 23.103], [6.294, 7.374, 23.084], [4.291, 6.238, 23.103], [2.279, 7.374, 23.084], [0.275, 8.501, 23.064], [6.295, 9.628, 23.074], [4.29, 8.501, 23.064], [2.28, 9.628, 23.074], [0.274, 10.772, 23.094], [4.288, 10.772, 23.094]]}}, {"contact_face": "(10-11)", "contact_strains_percent": [0.1, -1.3], "area_angstrom2": 45.5, "formula": "Al13As26Be81Ga12", "electron_barrier_eV": 0.64, "hole_barrier_eV": 1.1, "interface_energy_J_per_m2": 1.69, "rough_electron_barriers_at_the_semiconductors_upper_and_lower_faces_from_the_field_in_its_middle_eV": [0.74, 0.54], "k_mesh": [4, 4, 1], "largest_force_eV_per_angstrom": 0.082, "relaxation_settled": true, "thickest_mixed_layer_angstrom": 0.0, "contact_atoms": 81, "contact_atoms_over_3.6_angstrom_from_the_semiconductors": 60, "structure_from_the_learned_potential": {"lattice_angstrom": [[4.015, 5.667, 0.0], [-4.015, 5.667, 0.0], [-1.153, -0.893, 40.106]], "species": ["Be", "Be", "Be", "Be", "Be", "Be", "Be", "Be", "Be", "Be", "Be", "Be", "Be", "Be", "Be", "Be", "Be", "Be", "Be", "Be", "As", "Al", "Al", "As", "As", "As", "Ga", "Ga", "Al", "Al", "As", "As", "Ga", "As", "Ga", "As", "Al", "Al", "As", "As", "Ga", "As", "Ga", "As", "Al", "Al", "As", "As", "Ga", "As", "Ga", "As", "Al", "Al", "As", "As", "Ga", "As", "Ga", "As", "As", "As", "Al", "Al", "Ga", "Ga", "As", "As", "As", "Al", "Be", "As", "Be", "Be", "Be", "Be", "Be", "Be", "Be", "Be", "Be", "Be", "Be", "Be", "Be", "Be", "Be", "Be", "Be", "Be", "Be", "Be", "Be", "Be", "Be", "Be", "Be", "Be", "Be", "Be", "Be", "Be", "Be", "Be", "Be", "Be", "Be", "Be", "Be", "Be", "Be", "Be", "Be", "Be", "Be", "Be", "Be", "Be", "Be", "Be", "Be", "Be", "Be", "Be", "Be", "Be", "Be", "Be", "Be", "Be", "Be", "Be"], "cartesian_positions_angstrom": [[1.816, 7.887, -16.076], [-2.204, 6.805, -16.042], [1.819, 3.395, -16.019], [-2.208, 4.518, -16.017], [1.814, 5.652, -15.951], [-0.047, 4.524, -15.711], [-0.03, 2.245, -15.692], [-0.033, 9.062, -15.68], [-0.038, 6.76, -15.675], [-0.038, 11.332, -15.653], [-1.328, 3.367, -14.395], [-1.315, 7.879, -14.356], [-1.311, 5.649, -14.288], [2.705, 6.834, -14.256], [2.792, 4.534, -14.152], [0.908, 7.892, -14.14], [0.886, 3.365, -14.054], [-3.085, 6.798, -14.027], [0.897, 10.219, -13.966], [0.855, 5.657, -13.889], [-0.001, 4.345, -12.112], [1.984, 8.484, -12.095], [-2.063, 8.327, -12.051], [-0.113, 9.838, -11.969], [2.044, 7.126, -10.054], [-2.026, 7.012, -10.022], [-0.032, 11.318, -10.013], [0.055, 5.708, -10.006], [-2.006, 8.481, -8.026], [2.006, 8.514, -8.018], [0.014, 4.237, -8.045], [-0.014, 9.897, -8.025], [4.015, 5.667, -6.022], [-2.007, 7.089, -6.022], [0.0, 5.667, -6.022], [2.007, 7.089, -6.022], [2.007, 2.833, -4.015], [2.007, 8.5, -4.015], [0.0, 9.911, -4.015], [0.0, 4.245, -4.015], [4.015, 5.667, -2.007], [-2.007, 7.089, -2.007], [0.0, 5.667, -2.007], [2.007, 7.089, -2.007], [-2.007, 8.5, 0.0], [2.007, 8.5, 0.0], [0.0, 9.911, 0.0], [0.0, 4.245, 0.0], [4.015, 5.667, 2.007], [-2.007, 7.089, 2.007], [0.0, 5.667, 2.007], [2.007, 7.089, 2.007], [-2.007, 8.5, 4.015], [2.007, 8.5, 4.015], [0.0, 9.911, 4.015], [0.0, 4.245, 4.015], [4.015, 5.667, 6.022], [-2.007, 7.089, 6.022], [0.0, 5.667, 6.022], [2.007, 7.089, 6.022], [0.003, 9.871, 8.014], [-0.002, 4.257, 8.046], [2.023, 8.503, 8.002], [-2.025, 8.476, 8.06], [-0.052, 5.791, 9.968], [0.049, 11.27, 10.013], [2.069, 7.014, 9.965], [-2.068, 7.158, 10.155], [0.018, 9.664, 11.945], [2.141, 8.386, 11.938], [-2.029, 8.471, 11.978], [0.123, 4.358, 12.03], [-0.846, 5.856, 13.702], [3.145, 4.859, 13.804], [-0.858, 8.151, 13.825], [3.106, 7.057, 13.886], [-0.905, 3.604, 13.903], [-2.785, 4.752, 13.981], [1.286, 3.628, 14.038], [-2.671, 7.06, 14.023], [1.318, 5.93, 14.072], [1.346, 8.123, 14.22], [0.04, 7.006, 15.458], [-3.952, 5.91, 15.475], [0.059, 2.495, 15.504], [0.046, 9.306, 15.508], [0.064, 4.766, 15.53], [-1.795, 5.907, 15.764], [2.211, 4.747, 15.787], [-1.805, 3.651, 15.836], [-1.798, 8.151, 15.844], [2.225, 7.031, 15.869], [-3.046, 4.777, 17.228], [0.966, 8.172, 17.225], [0.973, 5.882, 17.229], [0.967, 3.626, 17.235], [-3.05, 7.022, 17.23], [-0.882, 4.769, 17.526], [-0.879, 2.502, 17.552], [3.138, 5.892, 17.529], [-0.882, 9.294, 17.526], [-0.878, 7.022, 17.53], [-2.116, 3.633, 18.951], [1.896, 7.026, 18.945], [1.902, 4.759, 18.954], [-2.116, 8.161, 18.952], [-2.115, 5.896, 18.953], [0.05, 3.629, 19.246], [0.049, 1.36, 19.247], [0.05, 10.427, 19.24], [0.05, 8.162, 19.242], [0.05, 5.895, 19.242], [-1.184, 2.495, 20.668], [2.832, 5.891, 20.668], [-1.184, 9.295, 20.675], [-1.183, 7.027, 20.668], [-1.184, 4.761, 20.672], [0.982, 2.497, 20.964], [-3.032, 5.893, 20.962], [0.98, 9.294, 20.966], [0.985, 7.025, 20.961], [0.981, 4.758, 20.962], [-0.253, 1.364, 22.365], [-0.258, 10.426, 22.388], [-0.256, 8.16, 22.373], [-0.254, 5.883, 22.375], [-0.255, 3.63, 22.393], [-2.1, 7.037, 22.684], [-2.107, 4.761, 22.684], [1.913, 8.158, 22.681], [1.916, 5.875, 22.683], [1.916, 3.632, 22.695]]}, "structure_relaxed_in_r2scan": {"lattice_angstrom": [[4.015, 5.667, 0.0], [-4.015, 5.667, 0.0], [-1.188, -0.879, 40.081]], "species": ["Be", "Be", "Be", "Be", "Be", "Be", "Be", "Be", "Be", "Be", "Be", "Be", "Be", "Be", "Be", "Be", "Be", "Be", "Be", "Be", "As", "Al", "Al", "As", "As", "As", "Ga", "Ga", "Al", "Al", "As", "As", "Ga", "As", "Ga", "As", "Al", "Al", "As", "As", "Ga", "As", "Ga", "As", "Al", "Al", "As", "As", "Ga", "As", "Ga", "As", "Al", "Al", "As", "As", "Ga", "As", "Ga", "As", "As", "As", "Al", "Al", "Ga", "Ga", "As", "As", "As", "Al", "Be", "As", "Be", "Be", "Be", "Be", "Be", "Be", "Be", "Be", "Be", "Be", "Be", "Be", "Be", "Be", "Be", "Be", "Be", "Be", "Be", "Be", "Be", "Be", "Be", "Be", "Be", "Be", "Be", "Be", "Be", "Be", "Be", "Be", "Be", "Be", "Be", "Be", "Be", "Be", "Be", "Be", "Be", "Be", "Be", "Be", "Be", "Be", "Be", "Be", "Be", "Be", "Be", "Be", "Be", "Be", "Be", "Be", "Be", "Be", "Be", "Be"], "cartesian_positions_angstrom": [[1.831, 7.873, -16.052], [-2.182, 6.807, -16.022], [1.843, 3.384, -16.023], [-2.174, 4.505, -16.008], [1.839, 5.641, -15.964], [-0.018, 4.523, -15.705], [-0.007, 2.24, -15.694], [-0.003, 9.049, -15.655], [-0.011, 6.752, -15.667], [-0.006, 11.317, -15.644], [-1.307, 3.354, -14.358], [-1.288, 7.88, -14.344], [-1.29, 5.651, -14.251], [2.73, 6.824, -14.249], [2.808, 4.521, -14.146], [0.918, 7.874, -14.133], [0.915, 3.364, -14.085], [-3.075, 6.807, -14.036], [0.913, 10.214, -13.934], [0.89, 5.631, -13.923], [-0.032, 4.312, -12.087], [1.924, 8.505, -12.086], [-2.077, 8.342, -12.053], [-0.152, 9.857, -11.926], [2.002, 7.137, -10.032], [-2.052, 7.027, -10.004], [-0.065, 11.34, -10.001], [0.016, 5.712, -10.015], [-2.022, 8.49, -8.035], [1.989, 8.523, -8.023], [-0.002, 4.247, -8.037], [-0.029, 9.912, -8.014], [4.015, 5.667, -6.022], [-2.007, 7.089, -6.022], [0.0, 5.667, -6.022], [2.007, 7.089, -6.022], [2.007, 2.833, -4.015], [2.007, 8.5, -4.015], [0.0, 9.911, -4.015], [0.0, 4.245, -4.015], [4.015, 5.667, -2.007], [-2.007, 7.089, -2.007], [0.0, 5.667, -2.007], [2.007, 7.089, -2.007], [-2.007, 8.5, 0.0], [2.007, 8.5, 0.0], [0.0, 9.911, 0.0], [0.0, 4.245, 0.0], [4.015, 5.667, 2.007], [-2.007, 7.089, 2.007], [0.0, 5.667, 2.007], [2.007, 7.089, 2.007], [-2.007, 8.5, 4.015], [2.007, 8.5, 4.015], [0.0, 9.911, 4.015], [0.0, 4.245, 4.015], [4.015, 5.667, 6.022], [-2.007, 7.089, 6.022], [0.0, 5.667, 6.022], [2.007, 7.089, 6.022], [0.017, 9.886, 8.006], [0.009, 4.273, 8.045], [2.039, 8.51, 8.011], [-2.012, 8.487, 8.07], [-0.041, 5.796, 9.999], [0.082, 11.31, 9.996], [2.077, 7.022, 9.948], [-2.039, 7.189, 10.149], [0.052, 9.693, 11.9], [2.161, 8.408, 11.928], [-1.971, 8.515, 11.999], [0.153, 4.316, 11.993], [-0.853, 5.835, 13.731], [3.134, 4.842, 13.795], [-0.876, 8.141, 13.875], [3.116, 7.041, 13.877], [-0.895, 3.588, 13.918], [-2.78, 4.744, 13.976], [1.298, 3.611, 14.071], [-2.685, 7.055, 14.024], [1.335, 5.915, 14.095], [1.354, 8.109, 14.212], [0.034, 6.996, 15.448], [-3.957, 5.888, 15.466], [0.063, 2.494, 15.499], [0.042, 9.295, 15.505], [0.062, 4.761, 15.536], [-1.794, 5.911, 15.779], [2.208, 4.718, 15.792], [-1.813, 3.654, 15.838], [-1.792, 8.133, 15.858], [2.225, 7.025, 15.861], [-3.044, 4.77, 17.226], [0.971, 8.172, 17.227], [0.979, 5.872, 17.227], [0.965, 3.619, 17.241], [-3.052, 7.015, 17.219], [-0.885, 4.763, 17.53], [-0.882, 2.496, 17.55], [3.133, 5.893, 17.528], [-0.884, 9.292, 17.524], [-0.887, 7.018, 17.524], [-2.118, 3.627, 18.953], [1.888, 7.023, 18.946], [1.896, 4.757, 18.949], [-2.118, 8.163, 18.961], [-2.118, 5.889, 18.953], [0.05, 3.636, 19.243], [0.044, 1.358, 19.232], [0.045, 10.423, 19.234], [0.043, 8.158, 19.234], [0.045, 5.896, 19.232], [-1.19, 2.499, 20.671], [2.829, 5.892, 20.665], [-1.195, 9.292, 20.679], [-1.192, 7.024, 20.661], [-1.191, 4.764, 20.664], [0.977, 2.493, 20.953], [-3.037, 5.896, 20.942], [0.974, 9.298, 20.96], [0.978, 7.025, 20.937], [0.973, 4.764, 20.952], [-0.26, 1.355, 22.351], [-0.269, 10.436, 22.375], [-0.268, 8.162, 22.369], [-0.258, 5.894, 22.369], [-0.256, 3.629, 22.382], [-2.114, 7.038, 22.668], [-2.119, 4.763, 22.667], [1.904, 8.158, 22.669], [1.9, 5.884, 22.673], [1.908, 3.638, 22.692]]}}, {"contact_face": "(0001)", "contact_strains_percent": [1.3, -3.7], "area_angstrom2": 91.0, "formula": "Al28As52Be168Ga24", "electron_barrier_eV": 0.5, "hole_barrier_eV": 1.24, "interface_energy_J_per_m2": 1.74, "k_mesh": [4, 4, 1], "largest_force_eV_per_angstrom": 0.077, "relaxation_settled": true, "thickest_mixed_layer_angstrom": 0.0, "contact_atoms": 168, "contact_atoms_over_3.6_angstrom_from_the_semiconductors": 126, "structure_from_the_learned_potential": {"lattice_angstrom": [[8.029, 5.667, 0.0], [-8.029, 5.667, 0.0], [3.724, -0.973, 40.889]], "species": ["Be", "Be", "Be", "Be", "Be", "Be", "Be", "Be", "Be", "Be", "Be", "Be", "Be", "Be", "Be", "Be", "Be", "Be", "Be", "Be", "Be", "Be", "Be", "Be", "Be", "Be", "Be", "Be", "Be", "Be", "Be", "Be", "Be", "Be", "Be", "Be", "Be", "Be", "Be", "Be", "Be", "Be", "Al", "Al", "Al", "As", "As", "Al", "As", "As", "As", "As", "As", "As", "Ga", "Ga", "Ga", "Ga", "Al", "Al", "Al", "Al", "As", "As", "As", "As", "Ga", "As", "Ga", "As", "Ga", "As", "Ga", "As", "Al", "Al", "Al", "Al", "As", "As", "As", "As", "Ga", "As", "Ga", "As", "Ga", "As", "Ga", "As", "Al", "Al", "Al", "Al", "As", "As", "As", "As", "Ga", "As", "Ga", "As", "Ga", "As", "Ga", "As", "Al", "Al", "Al", "Al", "As", "As", "As", "As", "Ga", "As", "Ga", "As", "Ga", "As", "Ga", "As", "As", "As", "As", "As", "Al", "Al", "Al", "Al", "Ga", "Ga", "Ga", "Ga", "As", "As", "As", "As", "As", "As", "As", "As", "Al", "Al", "Al", "Al", "Be", "Be", "Be", "Be", "Be", "Be", "Be", "Be", "Be", "Be", "Be", "Be", "Be", "Be", "Be", "Be", "Be", "Be", "Be", "Be", "Be", "Be", "Be", "Be", "Be", "Be", "Be", "Be", "Be", "Be", "Be", "Be", "Be", "Be", "Be", "Be", "Be", "Be", "Be", "Be", "Be", "Be", "Be", "Be", "Be", "Be", "Be", "Be", "Be", "Be", "Be", "Be", "Be", "Be", "Be", "Be", "Be", "Be", "Be", "Be", "Be", "Be", "Be", "Be", "Be", "Be", "Be", "Be", "Be", "Be", "Be", "Be", "Be", "Be", "Be", "Be", "Be", "Be", "Be", "Be", "Be", "Be", "Be", "Be", "Be", "Be", "Be", "Be", "Be", "Be", "Be", "Be", "Be", "Be", "Be", "Be", "Be", "Be", "Be", "Be", "Be", "Be", "Be", "Be", "Be", "Be", "Be", "Be", "Be", "Be", "Be", "Be", "Be", "Be", "Be", "Be", "Be", "Be", "Be", "Be", "Be", "Be", "Be", "Be", "Be", "Be"], "cartesian_positions_angstrom": [[-1.995, 7.885, -16.01], [1.434, 2.212, -15.993], [2.604, 7.879, -15.993], [-0.861, 2.212, -15.971], [4.898, 7.879, -15.972], [0.312, 7.899, -15.965], [-4.302, 7.899, -15.964], [2.575, 4.123, -15.957], [-1.995, 4.129, -15.953], [1.466, 9.79, -15.956], [-4.27, 4.124, -15.951], [0.278, 4.124, -15.951], [-0.819, 9.775, -15.948], [4.858, 4.11, -15.948], [1.436, 6.006, -15.954], [-5.426, 6.007, -15.952], [-3.141, 6.013, -15.945], [-0.849, 6.012, -15.943], [-7.73, 5.991, -15.922], [3.74, 5.991, -15.921], [6.034, 5.967, -15.903], [-1.996, 9.182, -14.309], [1.414, 3.519, -14.233], [2.622, 9.185, -14.228], [-5.478, 7.306, -14.188], [1.486, 7.306, -14.189], [6.033, 7.284, -14.169], [-0.871, 7.332, -14.18], [-3.12, 7.333, -14.181], [3.743, 7.294, -14.175], [0.295, 1.628, -14.174], [-1.997, 5.46, -14.172], [-3.1, 3.52, -14.139], [-0.896, 3.52, -14.136], [-6.563, 5.438, -14.137], [2.57, 5.438, -14.135], [0.391, 9.179, -14.111], [3.646, 3.513, -14.11], [-4.277, 5.455, -14.026], [0.283, 5.454, -14.023], [7.221, 5.399, -13.962], [4.844, 5.4, -13.957], [-2.001, 2.765, -12.068], [2.179, 2.77, -12.064], [1.85, 8.433, -12.064], [-4.113, 4.19, -12.057], [0.115, 4.191, -12.054], [-2.002, 8.328, -12.016], [4.169, 4.275, -11.938], [-0.138, 9.937, -11.939], [-5.98, 7.076, -10.054], [1.977, 7.074, -10.052], [-2.002, 6.985, -10.019], [6.028, 7.127, -10.025], [-4.022, 5.629, -10.019], [0.016, 5.629, -10.017], [0.008, 11.404, -10.002], [4.018, 5.738, -9.998], [-2.005, 8.49, -8.04], [1.987, 8.493, -8.026], [2.031, 2.826, -8.026], [-2.006, 2.848, -8.003], [-0.006, 9.915, -8.048], [4.025, 4.248, -8.046], [-4.029, 4.216, -8.028], [0.018, 4.215, -8.027], [-4.015, 5.667, -6.022], [2.007, 7.089, -6.022], [8.029, 5.667, -6.022], [-2.007, 7.089, -6.022], [0.0, 5.667, -6.022], [-2.007, 1.422, -6.022], [4.015, 5.667, -6.022], [2.007, 1.422, -6.022], [2.007, 8.5, -4.015], [-2.007, 8.5, -4.015], [-2.007, 2.833, -4.015], [2.007, 2.833, -4.015], [-4.015, 4.245, -4.015], [0.0, 9.911, -4.015], [0.0, 4.245, -4.015], [4.015, 4.245, -4.015], [-4.015, 5.667, -2.007], [2.007, 7.089, -2.007], [8.029, 5.667, -2.007], [-2.007, 7.089, -2.007], [0.0, 5.667, -2.007], [-2.007, 1.422, -2.007], [4.015, 5.667, -2.007], [2.007, 1.422, -2.007], [2.007, 8.5, 0.0], [-2.007, 8.5, 0.0], [-2.007, 2.833, 0.0], [2.007, 2.833, 0.0], [-4.015, 4.245, 0.0], [0.0, 9.911, 0.0], [0.0, 4.245, 0.0], [4.015, 4.245, 0.0], [-4.015, 5.667, 2.007], [2.007, 7.089, 2.007], [8.029, 5.667, 2.007], [-2.007, 7.089, 2.007], [0.0, 5.667, 2.007], [-2.007, 1.422, 2.007], [4.015, 5.667, 2.007], [2.007, 1.422, 2.007], [2.007, 8.5, 4.015], [-2.007, 8.5, 4.015], [-2.007, 2.833, 4.015], [2.007, 2.833, 4.015], [-4.015, 4.245, 4.015], [0.0, 9.911, 4.015], [0.0, 4.245, 4.015], [4.015, 4.245, 4.015], [-4.015, 5.667, 6.022], [2.007, 7.089, 6.022], [8.029, 5.667, 6.022], [-2.007, 7.089, 6.022], [0.0, 5.667, 6.022], [-2.007, 1.422, 6.022], [4.015, 5.667, 6.022], [2.007, 1.422, 6.022], [-4.018, 4.219, 8.022], [-0.002, 4.234, 8.032], [-0.005, 9.901, 8.033], [4.012, 4.24, 8.043], [1.996, 8.502, 8.015], [-2.002, 2.835, 8.016], [2.01, 2.824, 8.04], [-2.016, 8.49, 8.041], [4.013, 5.748, 9.978], [-0.04, 5.681, 10.011], [0.034, 11.345, 10.014], [-4.019, 5.607, 10.036], [1.965, 7.07, 10.019], [6.062, 7.072, 10.02], [-5.976, 7.054, 10.058], [-2.06, 7.052, 10.059], [0.061, 4.212, 11.983], [-0.072, 9.873, 11.982], [-4.022, 4.102, 12.006], [4.012, 4.4, 12.036], [-1.937, 2.722, 12.052], [1.925, 8.385, 12.051], [2.096, 2.778, 12.061], [-2.11, 8.442, 12.061], [0.586, 5.057, 14.057], [-0.569, 10.725, 14.058], [-4.006, 5.082, 14.057], [2.873, 5.043, 14.077], [5.171, 5.044, 14.077], [0.598, 1.291, 14.155], [-5.207, 6.958, 14.148], [-2.806, 6.957, 14.147], [-0.578, 6.958, 14.156], [4.024, 6.954, 14.161], [6.298, 6.954, 14.161], [1.748, 6.954, 14.161], [-0.603, 3.133, 14.189], [0.617, 8.802, 14.193], [4.026, 3.081, 14.211], [-1.715, 5.082, 14.213], [-6.297, 5.082, 14.221], [2.881, 8.816, 14.245], [-2.865, 3.147, 14.253], [-1.702, 8.787, 14.353], [1.719, 3.12, 14.354], [4.023, 4.455, 15.949], [-4.007, 6.359, 15.949], [-0.567, 4.463, 15.962], [0.583, 10.129, 15.965], [-0.573, 0.686, 15.964], [0.588, 6.353, 15.964], [-1.717, 10.129, 15.971], [1.732, 4.462, 15.971], [-2.862, 4.467, 15.977], [-5.151, 4.467, 15.978], [2.882, 6.353, 15.969], [5.163, 6.353, 15.968], [4.023, 8.228, 16.0], [-1.703, 6.365, 15.999], [-6.309, 6.365, 16.0], [-0.546, 8.227, 16.012], [0.564, 2.56, 16.012], [2.876, 2.556, 16.035], [-2.858, 8.222, 16.037], [1.737, 8.222, 16.039], [-1.721, 2.555, 16.039], [-0.564, 10.703, 17.767], [6.313, 6.922, 17.798], [4.024, 6.923, 17.776], [2.88, 8.817, 17.79], [-6.3, 5.037, 17.782], [0.577, 1.256, 17.784], [-0.568, 3.149, 17.783], [-2.862, 3.151, 17.79], [-4.005, 5.042, 17.77], [-5.156, 6.924, 17.792], [1.726, 3.145, 17.8], [-1.71, 5.037, 17.779], [-2.856, 6.923, 17.792], [4.024, 3.146, 17.784], [2.878, 5.034, 17.763], [0.583, 5.037, 17.765], [-0.559, 6.924, 17.783], [-1.707, 8.812, 17.8], [5.17, 5.034, 17.763], [1.735, 6.922, 17.798], [0.587, 8.815, 17.784], [-0.565, 0.675, 19.566], [-1.712, 2.566, 19.578], [4.024, 8.231, 19.571], [-5.152, 4.456, 19.572], [-6.302, 6.342, 19.572], [0.581, 2.564, 19.573], [-0.564, 4.455, 19.567], [-2.86, 4.456, 19.569], [-4.007, 6.343, 19.565], [2.874, 2.565, 19.579], [1.729, 4.457, 19.563], [-1.711, 6.344, 19.57], [-2.859, 8.232, 19.576], [4.023, 4.454, 19.564], [2.878, 6.342, 19.565], [0.583, 6.343, 19.565], [-0.564, 8.232, 19.574], [-1.712, 10.123, 19.565], [5.169, 6.341, 19.564], [1.731, 8.234, 19.578], [0.582, 10.121, 19.571], [-0.564, 10.697, 21.356], [6.321, 6.92, 21.345], [4.026, 6.923, 21.348], [2.881, 8.808, 21.359], [-6.299, 5.026, 21.366], [0.582, 1.254, 21.348], [-0.561, 3.144, 21.356], [-2.856, 3.142, 21.358], [-4.006, 5.031, 21.357], [-5.154, 6.921, 21.35], [1.729, 3.142, 21.361], [-1.71, 5.031, 21.355], [-2.862, 6.921, 21.345], [4.02, 3.143, 21.356], [2.877, 5.033, 21.351], [0.584, 5.034, 21.352], [-0.565, 6.923, 21.351], [-1.714, 8.807, 21.359], [5.171, 5.03, 21.351], [1.731, 6.922, 21.342], [0.58, 8.808, 21.359], [-0.561, 0.666, 23.131], [-1.704, 2.562, 23.138], [4.03, 8.228, 23.153], [-5.151, 4.45, 23.165], [-6.302, 6.33, 23.116], [0.585, 2.556, 23.151], [-0.561, 4.454, 23.15], [-2.858, 4.454, 23.146], [-4.012, 6.333, 23.132], [2.872, 2.555, 23.151], [1.729, 4.456, 23.14], [-1.719, 6.341, 23.116], [-2.868, 8.229, 23.139], [4.018, 4.454, 23.149], [2.878, 6.344, 23.124], [0.58, 6.344, 23.124], [-0.572, 8.228, 23.153], [-1.714, 10.121, 23.145], [5.176, 6.34, 23.115], [1.728, 8.234, 23.135], [0.579, 10.117, 23.165]]}, "structure_relaxed_in_r2scan": {"lattice_angstrom": [[8.029, 5.667, 0.0], [-8.029, 5.667, 0.0], [3.732, -0.943, 40.82]], "species": ["Be", "Be", "Be", "Be", "Be", "Be", "Be", "Be", "Be", "Be", "Be", "Be", "Be", "Be", "Be", "Be", "Be", "Be", "Be", "Be", "Be", "Be", "Be", "Be", "Be", "Be", "Be", "Be", "Be", "Be", "Be", "Be", "Be", "Be", "Be", "Be", "Be", "Be", "Be", "Be", "Be", "Be", "Al", "Al", "Al", "As", "As", "Al", "As", "As", "As", "As", "As", "As", "Ga", "Ga", "Ga", "Ga", "Al", "Al", "Al", "Al", "As", "As", "As", "As", "Ga", "As", "Ga", "As", "Ga", "As", "Ga", "As", "Al", "Al", "Al", "Al", "As", "As", "As", "As", "Ga", "As", "Ga", "As", "Ga", "As", "Ga", "As", "Al", "Al", "Al", "Al", "As", "As", "As", "As", "Ga", "As", "Ga", "As", "Ga", "As", "Ga", "As", "Al", "Al", "Al", "Al", "As", "As", "As", "As", "Ga", "As", "Ga", "As", "Ga", "As", "Ga", "As", "As", "As", "As", "As", "Al", "Al", "Al", "Al", "Ga", "Ga", "Ga", "Ga", "As", "As", "As", "As", "As", "As", "As", "As", "Al", "Al", "Al", "Al", "Be", "Be", "Be", "Be", "Be", "Be", "Be", "Be", "Be", "Be", "Be", "Be", "Be", "Be", "Be", "Be", "Be", "Be", "Be", "Be", "Be", "Be", "Be", "Be", "Be", "Be", "Be", "Be", "Be", "Be", "Be", "Be", "Be", "Be", "Be", "Be", "Be", "Be", "Be", "Be", "Be", "Be", "Be", "Be", "Be", "Be", "Be", "Be", "Be", "Be", "Be", "Be", "Be", "Be", "Be", "Be", "Be", "Be", "Be", "Be", "Be", "Be", "Be", "Be", "Be", "Be", "Be", "Be", "Be", "Be", "Be", "Be", "Be", "Be", "Be", "Be", "Be", "Be", "Be", "Be", "Be", "Be", "Be", "Be", "Be", "Be", "Be", "Be", "Be", "Be", "Be", "Be", "Be", "Be", "Be", "Be", "Be", "Be", "Be", "Be", "Be", "Be", "Be", "Be", "Be", "Be", "Be", "Be", "Be", "Be", "Be", "Be", "Be", "Be", "Be", "Be", "Be", "Be", "Be", "Be", "Be", "Be", "Be", "Be", "Be", "Be"], "cartesian_positions_angstrom": [[-2.001, 7.874, -15.971], [1.426, 2.207, -15.958], [2.599, 7.874, -15.958], [-0.868, 2.2, -15.952], [4.894, 7.867, -15.952], [0.306, 7.881, -15.956], [-4.308, 7.881, -15.955], [2.563, 4.111, -15.934], [-2.001, 4.123, -15.943], [1.464, 9.779, -15.935], [-4.276, 4.107, -15.933], [0.272, 4.107, -15.931], [-0.824, 9.754, -15.931], [4.851, 4.088, -15.93], [1.432, 5.995, -15.913], [-5.435, 5.994, -15.911], [-3.146, 6.003, -15.912], [-0.858, 6.004, -15.91], [-7.733, 5.983, -15.893], [3.729, 5.985, -15.894], [6.029, 5.95, -15.871], [-2.002, 9.193, -14.304], [1.414, 3.522, -14.214], [2.612, 9.188, -14.219], [-5.475, 7.301, -14.154], [1.473, 7.301, -14.155], [6.028, 7.275, -14.146], [-0.862, 7.325, -14.147], [-3.14, 7.323, -14.148], [3.748, 7.286, -14.163], [0.278, 1.618, -14.165], [-2.002, 5.458, -14.156], [-3.098, 3.514, -14.154], [-0.904, 3.514, -14.157], [-6.575, 5.439, -14.11], [2.573, 5.439, -14.114], [0.372, 9.169, -14.133], [3.655, 3.502, -14.132], [-4.276, 5.469, -13.997], [0.274, 5.468, -13.997], [7.213, 5.408, -13.963], [4.846, 5.408, -13.962], [-1.998, 2.772, -12.1], [2.21, 2.769, -12.079], [1.823, 8.433, -12.08], [-4.13, 4.147, -12.03], [0.13, 4.149, -12.03], [-1.995, 8.341, -12.028], [4.175, 4.275, -11.912], [-0.136, 9.942, -11.909], [-5.969, 7.098, -10.041], [1.97, 7.096, -10.042], [-2.0, 6.994, -10.019], [6.029, 7.15, -10.026], [-4.024, 5.645, -10.032], [0.024, 5.644, -10.031], [0.013, 11.44, -9.993], [4.016, 5.773, -9.994], [-2.004, 8.493, -8.053], [1.986, 8.507, -8.034], [2.036, 2.841, -8.034], [-2.004, 2.859, -8.016], [-0.009, 9.931, -8.043], [4.031, 4.264, -8.043], [-4.028, 4.231, -8.024], [0.02, 4.231, -8.023], [-4.015, 5.667, -6.022], [2.007, 7.089, -6.022], [8.029, 5.667, -6.022], [-2.007, 7.089, -6.022], [0.0, 5.667, -6.022], [-2.007, 1.422, -6.022], [4.015, 5.667, -6.022], [2.007, 1.422, -6.022], [2.007, 8.5, -4.015], [-2.007, 8.5, -4.015], [-2.007, 2.833, -4.015], [2.007, 2.833, -4.015], [-4.015, 4.245, -4.015], [0.0, 9.911, -4.015], [0.0, 4.245, -4.015], [4.015, 4.245, -4.015], [-4.015, 5.667, -2.007], [2.007, 7.089, -2.007], [8.029, 5.667, -2.007], [-2.007, 7.089, -2.007], [0.0, 5.667, -2.007], [-2.007, 1.422, -2.007], [4.015, 5.667, -2.007], [2.007, 1.422, -2.007], [2.007, 8.5, 0.0], [-2.007, 8.5, 0.0], [-2.007, 2.833, 0.0], [2.007, 2.833, 0.0], [-4.015, 4.245, 0.0], [0.0, 9.911, 0.0], [0.0, 4.245, 0.0], [4.015, 4.245, 0.0], [-4.015, 5.667, 2.007], [2.007, 7.089, 2.007], [8.029, 5.667, 2.007], [-2.007, 7.089, 2.007], [0.0, 5.667, 2.007], [-2.007, 1.422, 2.007], [4.015, 5.667, 2.007], [2.007, 1.422, 2.007], [2.007, 8.5, 4.015], [-2.007, 8.5, 4.015], [-2.007, 2.833, 4.015], [2.007, 2.833, 4.015], [-4.015, 4.245, 4.015], [0.0, 9.911, 4.015], [0.0, 4.245, 4.015], [4.015, 4.245, 4.015], [-4.015, 5.667, 6.022], [2.007, 7.089, 6.022], [8.029, 5.667, 6.022], [-2.007, 7.089, 6.022], [0.0, 5.667, 6.022], [-2.007, 1.422, 6.022], [4.015, 5.667, 6.022], [2.007, 1.422, 6.022], [-4.02, 4.209, 8.034], [0.001, 4.226, 8.03], [-0.01, 9.893, 8.031], [4.01, 4.228, 8.031], [1.989, 8.491, 8.035], [-1.999, 2.826, 8.036], [2.012, 2.804, 8.068], [-2.022, 8.472, 8.066], [4.011, 5.728, 9.971], [-0.056, 5.651, 10.035], [0.038, 11.312, 10.04], [-4.03, 5.572, 10.083], [1.955, 7.029, 10.006], [6.063, 7.032, 10.007], [-5.981, 7.027, 10.081], [-2.073, 7.02, 10.074], [0.062, 4.11, 11.958], [-0.094, 9.762, 11.959], [-4.025, 3.943, 12.031], [4.007, 4.343, 11.996], [-1.908, 2.608, 12.088], [1.887, 8.271, 12.087], [2.12, 2.744, 12.106], [-2.15, 8.396, 12.099], [0.605, 5.074, 14.052], [-0.584, 10.744, 14.05], [-4.004, 5.121, 14.054], [2.865, 5.06, 14.079], [5.178, 5.061, 14.082], [0.57, 1.302, 14.174], [-5.204, 6.97, 14.142], [-2.808, 6.97, 14.14], [-0.548, 6.97, 14.174], [4.021, 6.962, 14.196], [6.291, 6.962, 14.159], [1.753, 6.962, 14.161], [-0.588, 3.144, 14.198], [0.605, 8.816, 14.2], [4.024, 3.091, 14.222], [-1.708, 5.116, 14.208], [-6.305, 5.12, 14.218], [2.9, 8.839, 14.21], [-2.887, 3.17, 14.226], [-1.684, 8.796, 14.36], [1.707, 3.128, 14.371], [4.023, 4.472, 15.941], [-4.005, 6.389, 15.968], [-0.568, 4.488, 15.95], [0.584, 10.157, 15.953], [-0.579, 0.712, 15.975], [0.596, 6.377, 15.973], [-1.722, 10.14, 15.963], [1.738, 4.47, 15.966], [-2.857, 4.491, 15.956], [-5.157, 4.494, 15.957], [2.883, 6.372, 15.974], [5.162, 6.373, 15.971], [4.023, 8.246, 15.987], [-1.703, 6.395, 15.988], [-6.31, 6.395, 15.991], [-0.539, 8.244, 16.013], [0.556, 2.576, 16.015], [2.883, 2.575, 16.039], [-2.865, 8.242, 16.037], [1.742, 8.249, 16.017], [-1.727, 2.582, 16.018], [-0.573, 10.722, 17.744], [6.31, 6.948, 17.774], [4.023, 6.946, 17.772], [2.881, 8.831, 17.768], [-6.299, 5.059, 17.766], [0.576, 1.274, 17.778], [-0.569, 3.162, 17.768], [-2.864, 3.165, 17.77], [-4.006, 5.061, 17.746], [-5.158, 6.943, 17.776], [1.722, 3.157, 17.789], [-1.717, 5.059, 17.761], [-2.855, 6.944, 17.775], [4.022, 3.162, 17.775], [2.869, 5.054, 17.747], [0.59, 5.055, 17.743], [-0.56, 6.942, 17.776], [-1.706, 8.826, 17.788], [5.176, 5.054, 17.747], [1.735, 6.949, 17.774], [0.587, 8.829, 17.77], [-0.569, 0.692, 19.545], [-1.715, 2.577, 19.554], [4.025, 8.245, 19.553], [-5.157, 4.47, 19.553], [-6.301, 6.361, 19.549], [0.581, 2.575, 19.559], [-0.566, 4.472, 19.55], [-2.856, 4.468, 19.55], [-4.006, 6.36, 19.545], [2.873, 2.575, 19.563], [1.73, 4.464, 19.548], [-1.714, 6.362, 19.548], [-2.859, 8.243, 19.559], [4.023, 4.47, 19.55], [2.875, 6.361, 19.543], [0.587, 6.36, 19.544], [-0.564, 8.243, 19.559], [-1.715, 10.132, 19.55], [5.173, 6.36, 19.542], [1.732, 8.245, 19.554], [0.584, 10.137, 19.553], [-0.569, 10.716, 21.333], [6.318, 6.942, 21.324], [4.028, 6.939, 21.32], [2.88, 8.825, 21.332], [-6.299, 5.046, 21.344], [0.586, 1.271, 21.325], [-0.562, 3.161, 21.329], [-2.854, 3.161, 21.331], [-4.005, 5.05, 21.333], [-5.159, 6.939, 21.325], [1.728, 3.161, 21.335], [-1.716, 5.052, 21.335], [-2.86, 6.941, 21.325], [4.019, 3.162, 21.332], [2.871, 5.054, 21.332], [0.586, 5.053, 21.329], [-0.57, 6.939, 21.323], [-1.717, 8.827, 21.336], [5.174, 5.051, 21.332], [1.731, 6.944, 21.323], [0.581, 8.825, 21.333], [-0.562, 0.684, 23.094], [-1.708, 2.575, 23.108], [4.039, 8.241, 23.115], [-5.149, 4.468, 23.14], [-6.3, 6.343, 23.098], [0.595, 2.569, 23.115], [-0.56, 4.476, 23.131], [-2.858, 4.468, 23.123], [-4.01, 6.349, 23.094], [2.864, 2.569, 23.115], [1.729, 4.47, 23.113], [-1.722, 6.355, 23.094], [-2.863, 8.242, 23.109], [4.019, 4.475, 23.132], [2.877, 6.362, 23.094], [0.584, 6.361, 23.094], [-0.578, 8.241, 23.116], [-1.713, 10.134, 23.122], [5.181, 6.354, 23.092], [1.73, 8.248, 23.104], [0.578, 10.136, 23.141]]}}, {"contact_face": "(10-10)", "contact_strains_percent": [3.8, -1.2], "area_angstrom2": 91.0, "formula": "Al28As52Be154Ga24", "electron_barrier_eV": 0.85, "hole_barrier_eV": 0.89, "interface_energy_J_per_m2": 1.83, "k_mesh": [4, 4, 1], "largest_force_eV_per_angstrom": 0.103, "relaxation_settled": true, "thickest_mixed_layer_angstrom": 0.0, "contact_atoms": 154, "contact_atoms_over_3.6_angstrom_from_the_semiconductors": 113, "structure_from_the_learned_potential": {"lattice_angstrom": [[8.029, 5.667, 0.0], [-8.029, 5.667, 0.0], [3.251, -2.118, 40.416]], "species": ["Be", "Be", "Be", "Be", "Be", "Be", "Be", "Be", "Be", "Be", "Be", "Be", "Be", "Be", "Be", "Be", "Be", "Be", "Be", "Be", "Be", "Be", "Be", "Be", "Be", "Be", "Be", "Be", "Be", "Be", "Be", "Be", "Be", "Be", "Be", "Be", "Be", "Be", "Be", "Be", "Be", "Be", "Be", "Be", "Al", "Al", "As", "Al", "Al", "As", "As", "As", "As", "As", "As", "Ga", "Ga", "As", "Ga", "Ga", "Al", "Al", "Al", "Al", "As", "As", "As", "As", "Ga", "As", "Ga", "As", "Ga", "As", "Ga", "As", "Al", "Al", "Al", "Al", "As", "As", "As", "As", "Ga", "As", "Ga", "As", "Ga", "As", "Ga", "As", "Al", "Al", "Al", "Al", "As", "As", "As", "As", "Ga", "As", "Ga", "As", "Ga", "As", "Ga", "As", "Al", "Al", "Al", "Al", "As", "As", "As", "As", "Ga", "As", "Ga", "As", "Ga", "As", "Ga", "As", "As", "As", "As", "As", "Al", "Al", "Al", "Al", "Ga", "Ga", "As", "Ga", "Ga", "As", "As", "As", "As", "As", "As", "Al", "Al", "As", "Al", "Al", "Be", "Be", "Be", "Be", "Be", "Be", "Be", "Be", "Be", "Be", "Be", "Be", "Be", "Be", "Be", "Be", "Be", "Be", "Be", "Be", "Be", "Be", "Be", "Be", "Be", "Be", "Be", "Be", "Be", "Be", "Be", "Be", "Be", "Be", "Be", "Be", "Be", "Be", "Be", "Be", "Be", "Be", "Be", "Be", "Be", "Be", "Be", "Be", "Be", "Be", "Be", "Be", "Be", "Be", "Be", "Be", "Be", "Be", "Be", "Be", "Be", "Be", "Be", "Be", "Be", "Be", "Be", "Be", "Be", "Be", "Be", "Be", "Be", "Be", "Be", "Be", "Be", "Be", "Be", "Be", "Be", "Be", "Be", "Be", "Be", "Be", "Be", "Be", "Be", "Be", "Be", "Be", "Be", "Be", "Be", "Be", "Be", "Be", "Be", "Be", "Be", "Be", "Be", "Be", "Be", "Be", "Be", "Be", "Be", "Be"], "cartesian_positions_angstrom": [[2.516, 5.402, -16.644], [4.708, 5.904, -16.635], [-1.879, 4.362, -16.613], [6.907, 6.43, -16.608], [1.787, 9.005, -16.612], [-0.409, 8.484, -16.602], [-4.061, 3.866, -16.601], [-4.793, 7.452, -16.572], [0.336, 4.887, -16.578], [-2.608, 7.949, -16.574], [1.06, 1.282, -16.566], [-2.619, 2.285, -16.026], [3.244, 7.458, -15.995], [1.068, 6.949, -15.984], [-0.408, 2.833, -15.937], [-1.123, 6.41, -15.934], [1.79, 3.364, -15.924], [-1.868, 10.038, -15.936], [3.982, 3.856, -15.928], [-3.332, 5.897, -15.888], [0.322, 10.546, -15.895], [-5.52, 5.39, -15.836], [1.459, 5.179, -14.67], [3.615, 5.693, -14.672], [-1.501, 8.202, -14.653], [5.795, 6.175, -14.663], [-0.045, 1.032, -14.639], [0.703, 8.713, -14.644], [2.869, 9.222, -14.64], [-2.943, 4.08, -14.634], [-3.707, 7.693, -14.607], [-0.785, 4.648, -14.497], [-5.889, 7.206, -14.483], [-1.554, 2.499, -14.173], [2.162, 7.175, -14.101], [4.368, 7.694, -14.026], [0.684, 3.096, -14.005], [-2.21, 6.223, -13.995], [2.933, 3.661, -14.001], [-0.032, 6.705, -13.984], [5.046, 4.153, -13.99], [-0.785, 10.302, -13.98], [-6.702, 5.11, -13.865], [-4.4, 5.62, -13.846], [-1.846, 8.284, -12.254], [2.075, 8.541, -12.152], [-0.109, 4.171, -12.116], [1.972, 2.568, -12.056], [-2.237, 2.902, -11.98], [4.058, 3.965, -11.962], [0.072, 9.953, -11.948], [-4.093, 4.488, -11.918], [2.051, 7.085, -10.131], [-1.934, 7.076, -10.083], [5.958, 7.072, -10.045], [3.999, 5.622, -10.085], [0.07, 5.674, -10.054], [-6.062, 7.07, -9.953], [-0.05, 11.363, -9.976], [-3.997, 5.754, -9.901], [2.011, 8.471, -8.062], [-1.988, 8.487, -8.048], [-2.022, 2.822, -8.03], [2.002, 2.871, -7.994], [-0.01, 4.242, -8.051], [4.027, 4.233, -8.046], [0.004, 9.895, -8.017], [-4.019, 4.232, -7.998], [-4.015, 5.667, -6.022], [2.007, 7.089, -6.022], [8.029, 5.667, -6.022], [-2.007, 7.089, -6.022], [0.0, 5.667, -6.022], [-2.007, 1.422, -6.022], [4.015, 5.667, -6.022], [2.007, 1.422, -6.022], [2.007, 8.5, -4.015], [-2.007, 8.5, -4.015], [-2.007, 2.833, -4.015], [2.007, 2.833, -4.015], [-4.015, 4.245, -4.015], [0.0, 9.911, -4.015], [0.0, 4.245, -4.015], [4.015, 4.245, -4.015], [-4.015, 5.667, -2.007], [2.007, 7.089, -2.007], [8.029, 5.667, -2.007], [-2.007, 7.089, -2.007], [0.0, 5.667, -2.007], [-2.007, 1.422, -2.007], [4.015, 5.667, -2.007], [2.007, 1.422, -2.007], [2.007, 8.5, 0.0], [-2.007, 8.5, 0.0], [-2.007, 2.833, 0.0], [2.007, 2.833, 0.0], [-4.015, 4.245, 0.0], [0.0, 9.911, 0.0], [0.0, 4.245, 0.0], [4.015, 4.245, 0.0], [-4.015, 5.667, 2.007], [2.007, 7.089, 2.007], [8.029, 5.667, 2.007], [-2.007, 7.089, 2.007], [0.0, 5.667, 2.007], [-2.007, 1.422, 2.007], [4.015, 5.667, 2.007], [2.007, 1.422, 2.007], [2.007, 8.5, 4.015], [-2.007, 8.5, 4.015], [-2.007, 2.833, 4.015], [2.007, 2.833, 4.015], [-4.015, 4.245, 4.015], [0.0, 9.911, 4.015], [0.0, 4.245, 4.015], [4.015, 4.245, 4.015], [-4.015, 5.667, 6.022], [2.007, 7.089, 6.022], [8.029, 5.667, 6.022], [-2.007, 7.089, 6.022], [0.0, 5.667, 6.022], [-2.007, 1.422, 6.022], [4.015, 5.667, 6.022], [2.007, 1.422, 6.022], [-0.008, 4.233, 7.999], [-4.016, 4.226, 8.016], [0.009, 9.903, 8.05], [4.0, 4.239, 8.049], [-2.015, 8.539, 7.992], [1.987, 2.818, 8.032], [2.02, 8.487, 8.047], [-2.006, 2.805, 8.061], [0.005, 5.752, 9.902], [-4.075, 5.69, 9.976], [-2.061, 7.066, 9.946], [4.08, 5.678, 10.042], [-0.015, 11.292, 10.091], [-6.086, 7.08, 10.058], [2.07, 7.071, 10.08], [6.062, 7.083, 10.128], [-0.096, 4.479, 11.914], [-3.958, 4.271, 11.947], [0.024, 9.623, 11.965], [1.779, 2.923, 11.994], [-2.065, 8.238, 12.042], [3.904, 4.209, 12.13], [-1.951, 2.862, 12.156], [2.152, 8.27, 12.253], [-0.414, 5.574, 13.851], [-2.712, 5.063, 13.868], [-4.828, 4.584, 13.981], [1.008, 9.768, 13.997], [3.953, 6.641, 13.972], [-1.106, 9.274, 14.005], [1.771, 6.168, 13.997], [-3.365, 8.707, 13.998], [0.329, 1.974, 14.022], [6.156, 7.121, 14.093], [2.431, 2.443, 14.181], [-1.901, 7.159, 14.48], [3.196, 4.589, 14.522], [0.282, 7.642, 14.612], [1.046, 4.024, 14.634], [-1.173, 3.5, 14.641], [-3.335, 2.991, 14.638], [-4.085, 6.648, 14.64], [-6.274, 6.122, 14.676], [2.488, 8.145, 14.647], [7.605, 5.642, 14.674], [5.451, 5.122, 14.673], [-1.538, 5.334, 15.835], [-3.724, 4.824, 15.898], [0.652, 5.84, 15.888], [-0.063, 9.467, 15.931], [2.118, 9.983, 15.941], [-2.256, 8.971, 15.925], [2.863, 6.353, 15.932], [3.577, 2.778, 15.942], [5.051, 6.89, 15.976], [-0.799, 1.736, 15.997], [1.368, 2.231, 16.027], [1.381, 7.893, 16.576], [-2.982, 6.894, 16.57], [4.322, 4.831, 16.581], [-0.806, 7.396, 16.576], [-0.075, 3.809, 16.6], [3.58, 8.428, 16.599], [-2.256, 3.282, 16.611], [-5.163, 6.376, 16.617], [2.108, 4.306, 16.618], [-7.362, 5.85, 16.64], [6.503, 5.348, 16.648], [0.29, 1.998, 17.939], [-4.807, 4.562, 17.913], [2.482, 2.509, 17.943], [6.132, 7.147, 17.955], [-2.624, 5.092, 17.888], [-3.361, 8.691, 17.899], [-0.438, 5.601, 17.888], [-1.163, 9.195, 17.907], [1.754, 6.109, 17.912], [1.026, 9.712, 17.92], [3.943, 6.622, 17.912], [-6.267, 6.112, 18.577], [-3.356, 3.024, 18.575], [-4.078, 6.627, 18.576], [7.597, 5.594, 18.586], [-1.17, 3.549, 18.578], [-1.894, 7.142, 18.547], [1.024, 4.058, 18.581], [0.291, 7.649, 18.565], [3.213, 4.568, 18.566], [2.487, 8.168, 18.559], [5.407, 5.078, 18.577], [1.388, 2.25, 19.888], [-3.72, 4.822, 19.881], [3.58, 2.763, 19.875], [-0.802, 1.742, 19.887], [-1.532, 5.343, 19.872], [-2.263, 8.937, 19.869], [0.656, 5.855, 19.882], [-0.07, 9.451, 19.873], [2.848, 6.369, 19.875], [2.123, 9.969, 19.883], [5.035, 6.888, 19.884], [-5.176, 6.37, 20.545], [-2.26, 3.288, 20.552], [-2.99, 6.878, 20.539], [-7.369, 5.851, 20.531], [-0.072, 3.803, 20.544], [-0.8, 7.393, 20.536], [2.12, 4.31, 20.546], [1.391, 7.908, 20.53], [4.308, 4.824, 20.529], [3.581, 8.431, 20.546], [6.499, 5.34, 20.533], [2.48, 2.506, 21.856], [-2.628, 5.084, 21.87], [-3.357, 8.68, 21.831], [0.291, 1.996, 21.837], [-0.443, 5.592, 21.851], [-1.166, 9.194, 21.829], [1.752, 6.107, 21.856], [1.028, 9.714, 21.841], [3.94, 6.626, 21.842], [-4.812, 4.565, 21.849], [6.126, 7.153, 21.842], [-4.092, 6.631, 22.52], [-1.168, 3.544, 22.53], [-1.893, 7.136, 22.508], [-6.279, 6.114, 22.478], [1.023, 4.048, 22.508], [0.296, 7.65, 22.499], [3.212, 4.56, 22.503], [2.491, 8.168, 22.504], [5.401, 5.082, 22.461], [-3.354, 3.032, 22.533], [7.587, 5.601, 22.479]]}, "structure_relaxed_in_r2scan": {"lattice_angstrom": [[8.029, 5.667, 0.0], [-8.029, 5.667, 0.0], [3.248, -2.124, 40.407]], "species": ["Be", "Be", "Be", "Be", "Be", "Be", "Be", "Be", "Be", "Be", "Be", "Be", "Be", "Be", "Be", "Be", "Be", "Be", "Be", "Be", "Be", "Be", "Be", "Be", "Be", "Be", "Be", "Be", "Be", "Be", "Be", "Be", "Be", "Be", "Be", "Be", "Be", "Be", "Be", "Be", "Be", "Be", "Be", "Be", "Al", "Al", "As", "Al", "Al", "As", "As", "As", "As", "As", "As", "Ga", "Ga", "As", "Ga", "Ga", "Al", "Al", "Al", "Al", "As", "As", "As", "As", "Ga", "As", "Ga", "As", "Ga", "As", "Ga", "As", "Al", "Al", "Al", "Al", "As", "As", "As", "As", "Ga", "As", "Ga", "As", "Ga", "As", "Ga", "As", "Al", "Al", "Al", "Al", "As", "As", "As", "As", "Ga", "As", "Ga", "As", "Ga", "As", "Ga", "As", "Al", "Al", "Al", "Al", "As", "As", "As", "As", "Ga", "As", "Ga", "As", "Ga", "As", "Ga", "As", "As", "As", "As", "As", "Al", "Al", "Al", "Al", "Ga", "Ga", "As", "Ga", "Ga", "As", "As", "As", "As", "As", "As", "Al", "Al", "As", "Al", "Al", "Be", "Be", "Be", "Be", "Be", "Be", "Be", "Be", "Be", "Be", "Be", "Be", "Be", "Be", "Be", "Be", "Be", "Be", "Be", "Be", "Be", "Be", "Be", "Be", "Be", "Be", "Be", "Be", "Be", "Be", "Be", "Be", "Be", "Be", "Be", "Be", "Be", "Be", "Be", "Be", "Be", "Be", "Be", "Be", "Be", "Be", "Be", "Be", "Be", "Be", "Be", "Be", "Be", "Be", "Be", "Be", "Be", "Be", "Be", "Be", "Be", "Be", "Be", "Be", "Be", "Be", "Be", "Be", "Be", "Be", "Be", "Be", "Be", "Be", "Be", "Be", "Be", "Be", "Be", "Be", "Be", "Be", "Be", "Be", "Be", "Be", "Be", "Be", "Be", "Be", "Be", "Be", "Be", "Be", "Be", "Be", "Be", "Be", "Be", "Be", "Be", "Be", "Be", "Be", "Be", "Be", "Be", "Be", "Be", "Be"], "cartesian_positions_angstrom": [[2.513, 5.403, -16.651], [4.706, 5.904, -16.644], [-1.878, 4.355, -16.61], [6.909, 6.426, -16.616], [1.787, 9.0, -16.596], [-0.396, 8.494, -16.612], [-4.069, 3.849, -16.592], [-4.78, 7.459, -16.55], [0.349, 4.882, -16.577], [-2.607, 7.945, -16.547], [1.051, 1.278, -16.55], [-2.618, 2.278, -16.025], [3.241, 7.449, -15.99], [1.078, 6.957, -15.976], [-0.412, 2.826, -15.934], [-1.104, 6.407, -15.9], [1.79, 3.368, -15.918], [-1.872, 10.041, -15.924], [3.977, 3.861, -15.921], [-3.327, 5.89, -15.87], [0.314, 10.543, -15.888], [-5.515, 5.388, -15.81], [1.464, 5.181, -14.69], [3.622, 5.698, -14.679], [-1.478, 8.223, -14.635], [5.792, 6.17, -14.67], [-0.061, 1.021, -14.652], [0.694, 8.732, -14.658], [2.873, 9.228, -14.646], [-2.946, 4.073, -14.648], [-3.701, 7.698, -14.599], [-0.796, 4.632, -14.478], [-5.881, 7.205, -14.443], [-1.568, 2.484, -14.176], [2.169, 7.171, -14.088], [4.384, 7.69, -14.046], [0.679, 3.067, -13.997], [-2.202, 6.224, -13.984], [2.931, 3.694, -14.009], [-0.009, 6.737, -13.962], [5.047, 4.165, -13.997], [-0.8, 10.301, -13.981], [-6.713, 5.109, -13.872], [-4.401, 5.634, -13.843], [-1.831, 8.293, -12.254], [2.03, 8.485, -12.152], [-0.117, 4.176, -12.128], [2.019, 2.546, -12.074], [-2.29, 2.948, -12.016], [4.068, 3.94, -11.937], [0.065, 9.945, -11.923], [-4.169, 4.478, -11.894], [2.05, 7.088, -10.091], [-1.94, 7.061, -10.087], [5.958, 7.106, -10.069], [4.005, 5.632, -10.086], [0.076, 5.667, -10.026], [-6.087, 7.094, -9.944], [-0.062, 11.38, -9.975], [-4.026, 5.763, -9.899], [2.006, 8.487, -8.052], [-1.987, 8.484, -8.058], [-2.031, 2.82, -8.039], [2.004, 2.884, -7.994], [-0.017, 4.238, -8.033], [4.034, 4.242, -8.044], [-0.003, 9.911, -8.015], [-4.022, 4.245, -7.992], [-4.015, 5.667, -6.022], [2.007, 7.089, -6.022], [8.029, 5.667, -6.022], [-2.007, 7.089, -6.022], [0.0, 5.667, -6.022], [-2.007, 1.422, -6.022], [4.015, 5.667, -6.022], [2.007, 1.422, -6.022], [2.007, 8.5, -4.015], [-2.007, 8.5, -4.015], [-2.007, 2.833, -4.015], [2.007, 2.833, -4.015], [-4.015, 4.245, -4.015], [0.0, 9.911, -4.015], [0.0, 4.245, -4.015], [4.015, 4.245, -4.015], [-4.015, 5.667, -2.007], [2.007, 7.089, -2.007], [8.029, 5.667, -2.007], [-2.007, 7.089, -2.007], [0.0, 5.667, -2.007], [-2.007, 1.422, -2.007], [4.015, 5.667, -2.007], [2.007, 1.422, -2.007], [2.007, 8.5, 0.0], [-2.007, 8.5, 0.0], [-2.007, 2.833, 0.0], [2.007, 2.833, 0.0], [-4.015, 4.245, 0.0], [0.0, 9.911, 0.0], [0.0, 4.245, 0.0], [4.015, 4.245, 0.0], [-4.015, 5.667, 2.007], [2.007, 7.089, 2.007], [8.029, 5.667, 2.007], [-2.007, 7.089, 2.007], [0.0, 5.667, 2.007], [-2.007, 1.422, 2.007], [4.015, 5.667, 2.007], [2.007, 1.422, 2.007], [2.007, 8.5, 4.015], [-2.007, 8.5, 4.015], [-2.007, 2.833, 4.015], [2.007, 2.833, 4.015], [-4.015, 4.245, 4.015], [0.0, 9.911, 4.015], [0.0, 4.245, 4.015], [4.015, 4.245, 4.015], [-4.015, 5.667, 6.022], [2.007, 7.089, 6.022], [8.029, 5.667, 6.022], [-2.007, 7.089, 6.022], [0.0, 5.667, 6.022], [-2.007, 1.422, 6.022], [4.015, 5.667, 6.022], [2.007, 1.422, 6.022], [0.002, 4.257, 7.996], [-4.016, 4.255, 8.023], [0.032, 9.936, 8.063], [4.003, 4.239, 8.03], [-1.996, 8.566, 7.989], [1.988, 2.82, 8.047], [2.027, 8.497, 8.053], [-1.999, 2.838, 8.04], [-0.012, 5.776, 9.906], [-4.079, 5.728, 9.984], [-2.08, 7.115, 9.942], [4.105, 5.708, 9.984], [0.017, 11.341, 10.111], [-6.05, 7.169, 10.12], [2.075, 7.077, 10.086], [6.082, 7.114, 10.075], [-0.148, 4.479, 11.895], [-3.93, 4.275, 11.923], [0.049, 9.611, 11.936], [1.804, 3.062, 12.082], [-1.945, 8.172, 12.095], [3.896, 4.494, 12.263], [-1.96, 2.808, 12.159], [2.191, 8.328, 12.239], [-0.436, 5.576, 13.857], [-2.728, 5.04, 13.881], [-4.847, 4.562, 13.983], [1.008, 9.758, 14.003], [3.964, 6.565, 13.861], [-1.105, 9.309, 14.019], [1.752, 6.114, 13.98], [-3.392, 8.677, 13.944], [0.325, 1.951, 14.04], [6.171, 7.099, 14.068], [2.399, 2.403, 14.196], [-1.912, 7.147, 14.436], [3.149, 4.528, 14.598], [0.277, 7.628, 14.593], [1.007, 3.981, 14.658], [-1.187, 3.485, 14.647], [-3.353, 2.976, 14.623], [-4.11, 6.622, 14.637], [-6.29, 6.097, 14.686], [2.501, 8.122, 14.598], [7.608, 5.637, 14.677], [5.453, 5.096, 14.701], [-1.541, 5.315, 15.817], [-3.734, 4.809, 15.884], [0.644, 5.812, 15.869], [-0.073, 9.46, 15.924], [2.107, 9.976, 15.924], [-2.268, 8.959, 15.909], [2.886, 6.326, 15.873], [3.568, 2.751, 15.944], [5.055, 6.876, 15.948], [-0.82, 1.708, 15.997], [1.356, 2.21, 16.024], [1.377, 7.865, 16.538], [-3.001, 6.874, 16.552], [4.324, 4.812, 16.591], [-0.801, 7.386, 16.547], [-0.102, 3.774, 16.601], [3.584, 8.414, 16.586], [-2.276, 3.254, 16.593], [-5.172, 6.364, 16.61], [2.102, 4.281, 16.618], [-7.371, 5.84, 16.65], [6.487, 5.336, 16.65], [0.288, 1.982, 17.947], [-4.816, 4.551, 17.898], [2.469, 2.484, 17.944], [6.13, 7.138, 17.944], [-2.629, 5.068, 17.873], [-3.365, 8.674, 17.893], [-0.436, 5.582, 17.871], [-1.169, 9.187, 17.902], [1.758, 6.089, 17.9], [1.015, 9.695, 17.901], [3.945, 6.608, 17.891], [-6.28, 6.092, 18.572], [-3.366, 3.009, 18.567], [-4.086, 6.613, 18.573], [7.595, 5.587, 18.573], [-1.175, 3.535, 18.57], [-1.898, 7.127, 18.52], [1.017, 4.044, 18.568], [0.287, 7.63, 18.547], [3.206, 4.551, 18.559], [2.484, 8.152, 18.523], [5.397, 5.067, 18.581], [1.386, 2.24, 19.882], [-3.728, 4.807, 19.879], [3.573, 2.75, 19.877], [-0.811, 1.728, 19.89], [-1.531, 5.33, 19.866], [-2.267, 8.925, 19.864], [0.655, 5.836, 19.888], [-0.074, 9.44, 19.86], [2.852, 6.353, 19.861], [2.12, 9.955, 19.873], [5.039, 6.881, 19.886], [-5.184, 6.358, 20.534], [-2.263, 3.278, 20.549], [-2.999, 6.865, 20.529], [-7.373, 5.839, 20.527], [-0.078, 3.789, 20.535], [-0.802, 7.385, 20.525], [2.116, 4.295, 20.553], [1.386, 7.891, 20.514], [4.311, 4.815, 20.523], [3.579, 8.419, 20.53], [6.491, 5.327, 20.522], [2.475, 2.494, 21.861], [-2.629, 5.074, 21.885], [-3.358, 8.673, 21.822], [0.29, 1.986, 21.845], [-0.443, 5.58, 21.85], [-1.165, 9.19, 21.826], [1.758, 6.099, 21.874], [1.022, 9.696, 21.833], [3.934, 6.618, 21.839], [-4.816, 4.553, 21.843], [6.127, 7.144, 21.84], [-4.096, 6.621, 22.517], [-1.166, 3.533, 22.537], [-1.897, 7.13, 22.498], [-6.288, 6.094, 22.472], [1.028, 4.039, 22.51], [0.287, 7.64, 22.501], [3.214, 4.55, 22.505], [2.486, 8.162, 22.494], [5.399, 5.076, 22.458], [-3.359, 3.016, 22.535], [7.588, 5.589, 22.464]]}}], "notes_on_the_results": {"notes": ["the search could add or remove atoms at the chemical potentials given, as if from a reservoir, and the interface energy includes what that gained; had the two crystals been their only source, with pure elements left over or the alloy's proportions shifted, the same cells would give 1.75 J/m², or less if those elements reacted in turn"]}, "run_times": ["structure search with the learned potential PET-MAD, 5 runs (132 to 272 atoms): 543 to 1,711 s each on 16 vCPUs (AMD EPYC, Intel Xeon).", "r²SCAN relaxation in our DFT code, 4 runs (132 to 272 atoms): 80 to 344 s each on 16 vCPUs (AMD EPYC).", "r²SCAN single point in our DFT code (264 atoms): 1,020 s on 16 vCPUs (AMD EPYC).", "r²SCAN single point in our DFT code (132 atoms): 132 s on 16 vCPUs (Intel Xeon).", "r²SCAN single point in our DFT code, 2 runs (258 to 272 atoms): 170 to 233 s each on 60 vCPUs (AMD EPYC)."]}